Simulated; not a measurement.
{"what": "the N 1s, Al 2p, Hf 4f and O 1s XPS lines at a defect", "defect": "interstitial N", "place": "in the electrode's outer plane at interface 1", "stack": "monoclinic HfO₂(001) between Ti₃AlC(001) electrodes", "series": ["XPS lines: Interstitials at interface 1, in a stack of monoclinic HfO₂(001) between Ti₃AlC(001) electrodes, by the element", "XPS lines: Interstitial N at the interface, for monoclinic HfO₂ between electrodes, by the electrode"], "model": "The clean cell has 276 atoms and an area of 132 Å², with sides of 11.5 and 11.6 Å. It repeats the electrode and the oxide with no vacuum, so it's a shorted capacitor with two interfaces, whose outer planes of metal are 18.8 Å apart. The electrode is 5 atomic planes of cubic antiperovskite Ti₃AlC(001), ending in its planes of Ti and Al, as a stand-in for TiAlC. It's strained by −1.7% and −3.0% in the plane, to fit the oxide, which has r²SCAN's lattice. The oxide has its exact formula, with no further oxygen for the electrode. From interface 1 to 2, its planes of 10 cations have 10, 20, 20, 20, 20, 20 and 10 O atoms before, between and after them. The learned potential PET-MAD annealed its faces from 2200 K, with springs that kept the electrode whole and the layers from mixing. r²SCAN took the lowest of 2 such stacks, tried 14 local disturbances on it (none of the last round lowered it by over 0.06 eV), and relaxed its atoms and period. It is one model, and a real interface has many structures.", "method": "XPS binding energies by ΔSCF in VASP 6.6.1, with plane waves to 420 eV and PAW potentials, in the meta-GGA r²SCAN, the meta-GGA LAK and the GGA PBEsol, each self-consistent. A binding energy is the total energy with one core electron taken from one atom, less the ground state's, with the atoms held. The valence electrons relax about the hole. The hole is spherical and has no spin, and the other core electrons are frozen, so there are no multiplets, spin–orbit splittings, satellites or widths. The structures were relaxed beforehand in our DFT code's r²SCAN. The runs have the one k-point (¼, ¼, 0), 0.2 eV of Gaussian smearing and no spin. The electron goes to the Fermi level, so the cell stays neutral. The hole's periodic images are removed by this study's own model of a Gaussian charge between grounded plates, with the oxide's calculated optical permittivity. The metal's electrons screen the hole, partly on its own atom, whose gain is counted in the bands within about 1 eV of the Fermi level. Holes are made only in the metal and within about 5.5 Å of it, since in so small a cell a further one and its images can pull the oxide's conduction band down to the Fermi level. The defect has the lowest form that a search found near its site, from starts that were built by rule or proposed by learned potentials. It's named as it was built, and its bonds show what it became. Only a few of the added and near atoms have a hole. Most near ones were picked for a bond to an added atom or for the largest change of their potential in our DFT code, so they aren't typical. The Fermi level sets its charge. Its own images are removed by that model too, with the static permittivity and a charge that is fitted to the far atoms' levels. The PAW files are Al_GW, C, Hf_sv_GW, N, O and Ti_sv. Where mixing didn't settle, a run went on by direct minimisation, and any error from FEXCP is that first try's.", "known_errors": "Against measurements, this study's HSE06 values (r²SCAN's at metals) were off on average by 0.32 eV (28.4%) in 55 shifts of atoms at interfaces or defects (with the right sign in 50 of the 51 of 0.3 eV or more), 0.33 eV (12.1%) in 16 shifts between layers (with the right sign in 16 of the 16 of 0.3 eV or more) and 0.42 eV (42% of a typical shift of 1 eV) in 38 lines counted from another element's or from a metal's Fermi level. Our marks are 25% with nine right signs in ten for each of the first two groups, and 0.5 eV for the third. By those, the first misses. Without GeO₂'s values, whose miss led us to change Ge's PAW file, the first group was 0.29 eV (26.6%) off, and the first misses. 49 more measured values have no calculated one. A measured peak's assignment to a bonding is itself often inferred, and some were measured on another shell, as Ga's and Ge's 3d. Of the shifts in the first two groups, O's 12 were 0.50 eV (32.1%) off. As a test of the frozen core, HSE06's shifts between gas molecules were set against all-electron ΔSCF in PySCF: N 1s was, on average over 5 shifts, 0.07 eV (2%) off; Al 2p was, on average over 2 shifts, 0.15 eV (12%) off; Hf 4f was, on average over 3 shifts, 0.29 eV (21%) too large; O 1s was, on average over 15 shifts, 0.02 eV (1%) off. The oxide's binding energies include this model's interface dipole, and are probably too high: against 18 measurements, such stacks' barriers for electrons in our DFT code's HSE06 were 0.8 eV off on average (25%) with oxidised interfaces and 1.3 eV (42%) with stoichiometric ones, mostly too low. In r²SCAN, in two stacks on Ru, a 4 × 4 mesh of k-points lowered the metal's line by 0.12 to 0.13 eV, which can be most of a metal atom's shift, and six of the oxide's by up to 0.06 eV (6% of a shift of 1 eV). In four stacks, twice the area moved eight of the oxide's lines by −0.07 to +0.12 eV. It raised most those whose hole draws part of an electron into the oxide, as happens where the barrier is low. ", "notes": ["No value is given where the hole and its periodic images pull an empty level of the oxide down to the Fermi level, and so draw electrons from the metal, which sudden photoemission need not do. That is so in r²SCAN, LAK and PBEsol for Hf137 in the clean stack and Hf140 in the clean stack.", "A hole within 3.5 Å of the metal can take much of an electron from it. Its value is then that of this well-screened state, which lies up to about 1 eV under the poorly screened one, may hold only part of the line's intensity, and doesn't count in a mean line. That is so in r²SCAN, LAK and PBEsol for Hf258 in the clean stack, Hf110 in the clean stack and Hf110 with the defect.", "With spin, our DFT code's r²SCAN gives some of the clean stack's atoms moments of up to 0.7 μB, which these runs lack."], "conventions": "A shift is positive where the binding energy is higher, and counts from a layer's mean line in the clean stack: Al 2p from that of the electrode and Hf 4f and O 1s from that of the monoclinic HfO₂(001). A mean line is that of the layer's regular inner atoms, with their mean initial state and the mean screening of up to three of them. In the oxide they are those 3 to 5.5 Å from the metal, which screens them more than it would a thick film, and so unevenly that this zero is uncertain by a few tenths of an eV. A shift's initial-state part is that of the core's Kohn–Sham level in the ground state, and its final-state part is the rest, which comes from how the hole is screened. Each binding energy is calculated as a difference from the same line in a gas, and put on an absolute scale by the measured N 1s at 405.56 eV in NH₃ (as given in Huang, J. Chem. Theory Comput., 20, 7990, 2024), Al 2p at 79.33 eV in Al(C₅H₇O₂)₃ (as given in Schaaf, Lawrence Berkeley Laboratory preprint LBL-4176, 1975, on an old scale that is probably about 0.2 eV low) and O 1s at 539.9 eV in H₂O (as given in Huang, J. Chem. Theory Comput., 20, 7990, 2024). A shift uses no measured value. Bader charges are our DFT code's, in r²SCAN, without the hole. Atoms keep their numbers in the clean stack. A depth counts from the plane that divides two layers, which an interface's own atoms can lie on either side of. Added atoms follow the last. A change is an atom's binding energy with the defect, less its own in the clean stack. Places in Å count from the defect's centre, with z across the layers.", "mean_lines_of_the_clean_stack": [{"line": "Al 2p", "layer": "electrode", "inner_atoms": 8, "of_which_a_hole_counts_in_the_mean": 1, "shift_eV": "the zero", "Al 2p binding energy from the Fermi level, eV": {"r²SCAN": 72.07, "LAK": 72.11, "PBEsol": 72.38}, "standard_deviation_of_their_initial_state_shifts_in_PBEsol_eV": 0.1}, {"line": "Hf 4f", "layer": "monoclinic HfO₂(001)", "inner_atoms": 15, "of_which_a_hole_counts_in_the_mean": 0, "shift_eV": "the zero", "standard_deviation_of_their_initial_state_shifts_in_PBEsol_eV": 0.2}, {"line": "O 1s", "layer": "monoclinic HfO₂(001)", "inner_atoms": 40, "of_which_a_hole_counts_in_the_mean": 3, "shift_eV": "the zero", "O 1s binding energy from the Fermi level, eV": {"r²SCAN": 531.75, "LAK": 531.73, "PBEsol": 531.76}, "standard_deviation_of_their_initial_state_shifts_in_PBEsol_eV": 0.21, "part of the line that is screening by the other layers, in the continuum model, eV": -0.27}], "the_same_atoms_in_the_clean_stack": [{"atom": "Al91", "place": "in the electrode's outer plane at interface 1", "bonds_angstrom": {"O98": 1.899, "Ti74": 2.735, "Ti72": 2.769, "Ti65": 2.779, "Ti75": 2.904, "Ti92": 2.968, "Ti86": 3.09, "Ti90": 3.097}, "bader_charge": -0.22, "Al 2p shift, eV": {"r²SCAN": 0.73, "LAK": 0.7, "PBEsol": 0.69}, "parts_of_PBEsol's_shift_eV": {"initial_state": 0.68, "final_state": 0.01}, "Al 2p binding energy from the Fermi level, eV": {"r²SCAN": 72.8, "LAK": 72.8, "PBEsol": 73.07}}, {"atom": "Hf110", "place": "2.7 Å into the monoclinic HfO₂(001) from the electrode's outer plane at interface 1", "bonds_angstrom": {"O119": 1.983, "O104": 2.008, "O125": 2.058, "O100": 2.093, "O130": 2.253}, "bader_charge": 2.35, "Hf 4f binding energy from the Fermi level, less that of gaseous HfF₄ from the vacuum, eV": {"r²SCAN": -9.16, "LAK": -9.04, "PBEsol": -8.99}, "its_gain_of_electrons_with_the_hole_in_r²SCAN": 0.72}, {"atom": "O104", "place": "2.1 Å into the monoclinic HfO₂(001) from the electrode's outer plane at interface 1", "bonds_angstrom": {"Hf110": 2.008, "Hf114": 2.045, "Ti92": 2.086}, "bond_angles_degrees": [91, 131, 135], "bader_charge": -1.36, "O 1s shift, eV": {"r²SCAN": -0.8, "LAK": -0.84, "PBEsol": -0.69}, "parts_of_PBEsol's_shift_eV": {"initial_state": -0.25, "final_state": -0.44}, "O 1s binding energy from the Fermi level, eV": {"r²SCAN": 530.94, "LAK": 530.88, "PBEsol": 531.07}, "its_gain_of_electrons_with_the_hole_in_r²SCAN": -0.01}], "with_the_defect": [{"place": "0.4 Å outside the electrode's outer plane at interface 1", "new_bonds_angstrom": {"Ti74–N277": 2.27, "Ti90–N277": 2.14, "Al91–N277": 2.0, "Ti92–N277": 2.15, "Al96–N277": 2.0, "Hf110–N277": 2.75}, "atoms_with_a_hole": [{"atom": "N277", "which": "added", "place": "0.4 Å outside the electrode's outer plane at interface 1", "bonds_angstrom": {"Al91": 2.001, "Al96": 2.004, "Ti90": 2.137, "Ti92": 2.151, "Ti74": 2.273, "Hf110": 2.754}, "bader_charge": -2.2, "N 1s binding energy from the Fermi level, eV": {"r²SCAN": 397.15, "LAK": 397.06, "PBEsol": 397.39}}, {"atom": "Al91", "which": "bonded to the added N", "place": "in the electrode's outer plane at interface 1", "bonds_angstrom": {"O98": 1.884, "N277": 2.001, "Ti65": 2.808, "Ti72": 2.836, "Ti75": 2.983}, "bader_charge": 0.57, "Al 2p shift, eV": {"r²SCAN": 1.26, "LAK": 1.23, "PBEsol": 1.12}, "parts_of_PBEsol's_shift_eV": {"initial_state": 0.93, "final_state": 0.19}, "Al 2p binding energy from the Fermi level, eV": {"r²SCAN": 73.33, "LAK": 73.34, "PBEsol": 73.5}, "change_eV": {"r²SCAN": 0.53, "LAK": 0.53, "PBEsol": 0.43}, "parts_of_PBEsol's_change_eV": {"initial_state": 0.25, "final_state": 0.18}}, {"atom": "Hf110", "which": "bonded to the added N", "place": "2.7 Å into the monoclinic HfO₂(001) from the electrode's outer plane at interface 1", "bonds_angstrom": {"O119": 1.971, "O104": 1.999, "O100": 2.076, "O125": 2.079, "O130": 2.285, "N277": 2.754}, "bader_charge": 2.47, "Hf 4f binding energy from the Fermi level, less that of gaseous HfF₄ from the vacuum, eV": {"r²SCAN": -8.86, "LAK": -8.75, "PBEsol": -8.73}, "its_gain_of_electrons_with_the_hole_in_r²SCAN": 0.72, "change_eV": {"r²SCAN": 0.29, "LAK": 0.3, "PBEsol": 0.26}, "parts_of_PBEsol's_change_eV": {"initial_state": 0.13, "final_state": 0.13}}, {"atom": "O104", "which": "2.9 Å from the defect's centre", "place": "2.1 Å into the monoclinic HfO₂(001) from the electrode's outer plane at interface 1", "bonds_angstrom": {"Hf110": 1.999, "Hf114": 2.031, "Ti92": 2.145}, "bond_angles_degrees": [90, 135, 135], "bader_charge": -1.35, "O 1s shift, eV": {"r²SCAN": -0.86, "LAK": -0.89, "PBEsol": -0.76}, "parts_of_PBEsol's_shift_eV": {"initial_state": -0.42, "final_state": -0.34}, "O 1s binding energy from the Fermi level, eV": {"r²SCAN": 530.88, "LAK": 530.83, "PBEsol": 531.0}, "its_gain_of_electrons_with_the_hole_in_r²SCAN": -0.01, "change_eV": {"r²SCAN": -0.06, "LAK": -0.05, "PBEsol": -0.08}, "parts_of_PBEsol's_change_eV": {"initial_state": -0.17, "final_state": 0.09}}], "near_atoms_angstrom": {"N277": [0.0, 0.0, 0.0], "Al91": [1.46, -1.33, -0.32], "Al96": [-1.43, 1.35, -0.38], "Ti90": [1.4, 1.59, -0.29], "Ti92": [-1.35, -1.64, -0.34], "Ti74": [0.01, -0.03, -2.27], "Hf110": [-1.49, -0.36, 2.29], "O100": [-2.12, 1.37, 1.33], "O104": [-0.86, -2.16, 1.68], "O98": [2.42, -1.2, 1.3], "O119": [0.21, 0.19, 3.12], "C73": [1.45, 1.43, -2.4], "C76": [-1.45, -1.47, -2.44], "O103": [1.47, 2.22, 1.78], "Hf113": [2.17, 0.51, 2.6], "Ti79": [0.0, 2.85, -2.42], "Ti72": [2.86, -0.03, -2.41]}, "PBEsol's initial-state changes of the near atoms' lines, with no hole, eV": {"Al91 2p": 0.25, "Al96 2p": 0.21, "Ti90 2p": 0.05, "Ti92 2p": 0.02, "Ti74 2p": 0.03, "Hf110 4f": 0.13, "O100 1s": -0.11, "O104 1s": -0.17, "O98 1s": -0.06, "O119 1s": -0.01, "C73 1s": 0.01, "C76 1s": 0.01, "O103 1s": -0.05, "Hf113 4f": 0.08, "Ti79 2p": -0.06, "Ti72 2p": 0.0}}], "agreement_of_the_functionals_on_the_changes": {"margin": 0.1, "all methods": {"on_each_atom's_sign": {"agree": 2, "disagree": 0, "too_close_to_tell": 1}, "on_each_pair's_order": {"agree": 3, "disagree": 0}}, "LAK against r²SCAN": {"on_each_atom's_sign": {"agree": 2, "disagree": 0, "too_close_to_tell": 1}, "on_each_pair's_order": {"agree": 3, "disagree": 0}, "mean_difference": 0.00667, "mean_absolute_difference_as_percent_of_the_mean_size": 2.3, "mean_absolute_difference_in_changes_between_atoms_as_percent_of_their_mean_size": 1.7}, "PBEsol against r²SCAN": {"on_each_atom's_sign": {"agree": 2, "disagree": 0, "too_close_to_tell": 1}, "on_each_pair's_order": {"agree": 3, "disagree": 0}, "mean_difference": -0.05, "mean_absolute_difference_as_percent_of_the_mean_size": 17.0, "mean_absolute_difference_in_changes_between_atoms_as_percent_of_their_mean_size": 13.6}}, "median minutes for one hole on 32 CPUs, with each functional starting from the last one's orbitals": {"PBEsol": 26.8, "r²SCAN": 13.8, "LAK": 16.2}, "run_times": ["single points of the ground state in VASP, in PBEsol, then r²SCAN, then LAK, 2 runs (276 to 277 atoms): 3,324 to 4,278 s each on 32 vCPUs (Intel Xeon).", "single points with a core hole in VASP, in PBEsol, then r²SCAN, then LAK, 14 runs (276 to 277 atoms): 1,689 to 7,673 s each on 32 vCPUs (AMD EPYC)."]}